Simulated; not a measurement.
{"title": "A matched pair for the selective deposition of Ni: Ni(dmap)₂, with no inhibitor, on TiN(100) and on Si₃N₄", "precursor": "Ni(dmap)₂ [bis(1-dimethylamino-2-propoxo)nickel]", "co-reactant": "H₂ [hydrogen]", "series": ["Selective deposition: each precursor, with no inhibitor, on two surfaces. The first is bare TiN(100), and the second is amorphous Si₃N₄ with 4.3 NH₂ and 4.3 NH per nm²"], "method": "Plane-wave PAW DFT, on periodic slabs. Learned potentials quenched any glass and proposed the poses and paths, and r²SCAN+rVV10 refined the lowest, so it gives the structures, bond lengths and charges. The other functionals' energies are single points on those structures, with hybrids only where the slab has a gap. A lower pose or path may exist, and only a few sorts of first reaction were searched.", "known_errors": "Such calculations failed our test of whether they predict a measured selectivity. A kinetic rule, which we fixed beforehand, turned their energies into a call of growth on one surface, on the other, or with no selectivity. It was right for 22 of 50 published cases (44%), where always saying “no selectivity” is right for 25. Of the 25 selective cases it got 6 and had 3 backwards, and it called 9 of the other 25 selective. Where all the functionals agreed it was right for 19 of 38. On 24 further cases it got 11, as does that same guess. This tests the slabs, the energies and that rule together, and says nothing of any one energy's accuracy. The simpler comparisons of rates that are given here weren't tested themselves, and neither they nor the methods' agreement should be read as a forecast of whether or where a film grows. Each surface is one small, ideal patch, which is taken to stay as it is. A rate is that of the most reactive site that was found, however scarce, so a face with few such sites can seem as reactive as one with many. Steps, grain boundaries, dirt, later reactions, the precursor's decomposition in the gas and the growth of nuclei are left out, so a ratio of first steps' rates isn't a film's selectivity. This method's transition states missed our check against measurements: r²SCAN+rVV10 put 18 of 19, mostly of small molecules on silicon and metals, lower against the gas than experiments do, and was off by 0.38 eV on average (76% of their mean size, or 3.7 decades in a rate at 250 °C), and rev-vdW-DF2 by 0.30 eV (59%). A second check judged r²SCAN+rVV10's mean errors by pass marks that we fixed beforehand. Its measurements are mostly of small molecules, and its desorptions mostly of weakly bound ones, near 200 K. The 55 free-energy barriers to desorption from metals were 22% off, mostly too high, which passes, but is no better than guessing one value for all (rev-vdW-DF2 was 30% off, mostly too low, and misses). Without Au and Ag r²SCAN+rVV10's error is 32%, which would miss. The 31 on bare oxides and graphite were 18% off, which passes (rev-vdW-DF2 was 29% off, and misses). The 20 prefactors of desorption were 1.5 decades off, mostly too high, which only just passes, but is no better than guessing one value for all. The 16 free-energy barriers to a first reaction on metals were 26% off, mostly too low, which misses (rev-vdW-DF2 was 26% off, mostly too low, and misses). The 14 free-energy barriers to a layer's decomposition on metals were 51% off, mostly too high, which misses, and is no better than guessing one value for all (rev-vdW-DF2 was 50% off, and misses). The worst was four times too high, in a perfect layer that left its fragments no free site, and 3 more layers gave no value. The 10 chances that a precursor reacts at a collision were 4.2 decades off, too high in 8, which misses, and is no better than guessing one value for all (rev-vdW-DF2 was 4.0 decades off, too high in 8, and misses). About half of those references are our estimates from the dose that saturates a face, whereas the calculation is for its best site. The 12 chances that H₂ or CH₄ reacts at a collision with a metal were 1.6 decades off, too high in 12, which passes (rev-vdW-DF2 was 1.0 decades off, too high in 10, and passes). The 43 full layers' densities were 27% off, which misses. On metals the outcome was right for 42 of 43 molecules that react on heating, and 18 of 27 that leave whole, which misses. Another 5 of its slowest cases hadn't ended. No rate was checked for a precursor of Mo, Ru or Hf, on a native oxide, or for any precursor on a layer. The Si₃N₄ slab isn't in its lowest form. The values here count from the slab as it was prepared, unless they say otherwise.", "definitions": "Energies are electronic ones, in eV, with no zero-point term. A binding energy, a top and a reaction energy count from the surface and the molecule apart, and are negative where they lie lower. A reaction's top is its highest saddle, or what stands in for one, and its products may lie higher still. Its barrier is that top above the whole molecule's bound state, as it's given. No barrier was searched between that state and the gas or a path's start, so the desorption barrier is taken as the binding's size. A reaction's values are those of the site where its path was followed, and its product may lie lower at another. A table of the fastest reaction's rates takes each method's own fastest at each temperature. A star marks what is bound to the surface, and ·H a molecule or ligand that has taken up a hydrogen.", "rates": {"about": "Rates are by transition-state theory, from each named method's energies on r²SCAN+rVV10's structures, with a value for each temperature. The spread is the range of the methods' logarithms. rev-vdW-DF2 and optB88-vdW are close kin, so their agreement shows little. Gases are ideal, with their translation, rigid rotation, symmetry number and spin. Calculated vibrations are r²SCAN+rVV10's harmonic ones, of the whole molecule and of the surface's light atoms that it engages. A small imaginary one counts as real, and any under 50 cm⁻¹ is raised to that. Estimated vibrations come from a rule of ours, which turns a gas's rigid motions into soft vibrations and is fitted to calculated ones, so their prefactors are only typical ones. On 919 calculated states, most of them outside that fit, it misses the free energy's thermal part by 12% on average (about 13-fold in a rate at 280 °C), and by far more with bulky ligands, so it's shifted to match a like calculated state where there is one. Every site is taken to cover 0.2 nm², to match the calculated one, to ignore its neighbours and to trap each molecule that strikes it while it's empty. Desorption follows from that by detailed balance. “At once” marks a constant over kT/h, about 10¹³ s⁻¹, where this theory fails and no spread is given. A reaction's rate is how fast an unreacted site is converted for good, if that were its only reaction. A product can fall back until its by-product leaves, or until a further step uses it up, which is assumed to take a second. Only the time that a site spends unreacted is counted, so a rate can exceed that step's. A reaction with no barrier, whose product lies below the bound molecule, is taken straight from the gas, with no wait as that molecule, so its rate is an upper limit. An H atom that splits off an arriving molecule on a metal is assumed not to return. The rate includes the wait for a molecule, so it can't exceed the collisions, and methods that all reach that limit may still differ on the barrier. Tunnelling, other conformers and a weakly bound molecule's free gliding are left out, so the spread isn't the whole error. These are single steps on an ideal face, and not rates of growth.", "celsius": [150, 250, 350], "pressures_Pa": {"precursor": 10, "co-reactant": 100}}, "surfaces": {"TiN(100)": {"is": "bare TiN(100)", "work_function_eV": {"r²SCAN+rVV10": 2.78}}, "Si₃N₄": {"is": "amorphous Si₃N₄ with 4.3 NH₂ and 4.3 NH per nm²", "note": "This is one patch of 1.2 nm² of one glass, whose sites differ from each other and from other patches'. Its top has tetrahedra that share an edge, which may be unusually reactive.", "slab's_band_edges_from_the_vacuum_eV": {"r²SCAN+rVV10": {"highest_filled": -4.53, "lowest_empty": -0.76}, "HSE06-D3(BJ)": {"highest_filled": -5.15, "lowest_empty": -0.75}}}}, "precursor_on_the_clean_surfaces": {"TiN(100)": {"cell": "1.78 nm², 160 atoms before the gas, 3×3 k-points and 540 eV", "doubts": ["Some of these results are doubtful; see the notes after them."], "whole_molecule": {"held_by": "2 bonds between its O and the face's Ti and 1 bond between its Ni and the face's N", "shortest_distances_Å": {"its O to the face's Ti": 1.93, "its Ni to the face's N": 1.85}, "its_most_stretched_bond": "Ni–N, by 83%", "bader_charge_of_the_bound_molecule_e": -0.88, "binding_energy_eV": {"r²SCAN+rVV10": -2.85, "rev-vdW-DF2": -2.57, "optB88-vdW": -2.93, "spread": "0.36 eV (13%)"}, "vibrations": "calculated", "desorption": {"log10_prefactor_per_second_at_250_C": 17.2, "log10_rate_constant_per_second": {"r²SCAN+rVV10": [-16.3, -9.9, -5.6], "rev-vdW-DF2": [-13.0, -7.2, -3.3], "optB88-vdW": [-17.2, -10.6, -6.2], "spread": [4.2, 3.4, 2.9]}}}, "fastest_reaction_by_r²SCAN+rVV10_at_250_C": {"equation": "Ni(dmap)₂ → NiC₅H₁₂NO* + C₅H₁₂NO*", "doubts": ["Some of these results are doubtful; see the notes after them."], "sort": "a reaction in which its Ni–N bond parts", "bader_charge_of_the_gas's_atoms_at_its_end_e": -0.93, "vibrations": "calculated", "notes_on_the_results": {"doubts": ["No barrier was found on the path to its product, so its rate is an upper limit.", "Its path starts from a shallow minimum 1.70 eV above the bound molecule in r²SCAN+rVV10, so a molecule that has settled needs at least that much.", "Its reaction energy is that of a lower form of the product, to which no way was calculated."]}}, "log10_rate_of_the_fastest_reaction_per_site_per_second": {"r²SCAN+rVV10": [4.2, 4.2, 4.1], "rev-vdW-DF2": [4.2, 4.2, 4.1], "optB88-vdW": [4.2, 4.2, 4.1], "spread": [0.0, 0.0, 0.0]}, "other_reactions": [{"equation": "Ni(dmap)₂ → Ni(dmap)* + dmap*", "doubts": ["Some of these results are doubtful; see the notes after them."], "notes_on_the_results": {"doubts": ["At 250 °C its product mostly falls back.", "Another proposed path, which might be lower, came to nothing in DFT.", "One of its bonds parts where no saddle was located, so its saddle is that of another stage."]}}, {"equation": "Ni(dmap)₂ → C₁₀H₂₃N₂NiO₂* + H*, by C–H scission, with the H going to the face's N", "doubts": ["Some of these results are doubtful; see the notes after them."], "notes_on_the_results": {"doubts": ["At 250 °C its product mostly falls back.", "Another proposed path, which might be lower, came to nothing in DFT."]}}], "notes_on_the_results": {"doubts": ["The bound molecule has a bond far longer than in the gas (Ni–N, by 83%), so it's only loosely called whole. Its binding, and the barriers that count from it, are those of a molecule that has already opened or partly come apart."]}}, "Si₃N₄": {"cell": "2.33 nm², 210 atoms before the gas, 1×1 k-points and 540 eV", "doubts": ["Some of these results are doubtful; see the notes after them."], "whole_molecule": {"held_by": "2 hydrogen bonds between its O and the face's H", "shortest_distances_Å": {"its O to the face's H": 2.08}, "bader_charge_of_the_bound_molecule_e": 0.02, "binding_energy_eV": {"r²SCAN+rVV10": -1.2, "rev-vdW-DF2": -1.05, "optB88-vdW": -1.39, "HSE06-D3(BJ)": -1.3, "ωB97M-V": -1.31, "spread": "0.34 eV (28%)"}, "vibrations": "calculated", "desorption": {"log10_prefactor_per_second_at_250_C": 18.7, "log10_rate_constant_per_second": {"r²SCAN+rVV10": [5.8, 8.3, 9.9], "rev-vdW-DF2": [7.5, 9.7, 11.1], "optB88-vdW": [3.5, 6.4, 8.4], "HSE06-D3(BJ)": [4.5, 7.3, 9.1], "ωB97M-V": [4.4, 7.1, 9.0], "spread": [4.0, 3.3, 2.7]}}}, "fastest_reaction_by_r²SCAN+rVV10_at_250_C": {"equation": "N–H* + Ni(dmap)₂ → N–Ni(dmap)* + Hdmap", "doubts": ["Its rate, and any one energy for its whole equation, let the by-product leave as the product takes its settled form, which has more bonds to the face. No barrier to that was searched for, so the rate is an upper limit."], "sort": "exchange of its dmap with the face's N–H", "lengths_at_its_top_Å": {"N–H, parting": 1.93, "H–O, forming": 0.99, "Ni–N, forming": 1.87}, "barrier_eV": {"r²SCAN+rVV10": 1.19, "rev-vdW-DF2": 1.18, "optB88-vdW": 1.18, "HSE06-D3(BJ)": 1.05, "ωB97M-V": 1.1, "spread": "0.14 eV (12%)"}, "reaction_energy_with_the_by_product_in_the_gas_eV": {"r²SCAN+rVV10": 0.62, "rev-vdW-DF2": 0.63, "optB88-vdW": 0.54, "HSE06-D3(BJ)": 0.41, "ωB97M-V": 0.57, "spread": "0.22 eV (35%)"}, "vibrations": "calculated", "log10_prefactor_per_second_at_250_C": 13.7}, "log10_rate_of_the_fastest_reaction_per_site_per_second": {"r²SCAN+rVV10": [-2.2, -1.6, -1.5], "rev-vdW-DF2": [-3.6, -3.2, -2.8], "optB88-vdW": [-1.9, -0.1, 0.0], "HSE06-D3(BJ)": [0.2, 0.4, 0.2], "ωB97M-V": [-1.6, -0.3, 0.1], "spread": [3.8, 3.6, 3.0]}, "other_reactions": [{"equation": "Ni(dmap)₂ → NiC₁₀H₂₄N₂O₂*, with new covalent bonds, with further changes of bonds", "no_result": "DFT followed it, but its top, its product or its rate was unsound, so its values are left out. As calculated it wasn't clearly faster than those that are given, though it might be."}], "notes_on_the_results": {"doubts": ["The search for poses also met a reacted state at about -1.5 eV in r²SCAN+rVV10, below the bound molecule and every product on the surface that is given. No path to it is given, so the molecule may be held more firmly than these values and rates suggest."]}}}, "co_reactant_on_the_clean_surface": {"TiN(100)": {"cell": "1.16 nm², 104 atoms before the gas, 3×3 k-points and 510 eV", "whole_molecule": {"held_by": "no bond or hydrogen bond, going by distances", "shortest_distances_Å": {"its H to the face's Ti": 2.24}, "bader_charge_of_the_bound_molecule_e": -0.02, "binding_energy_eV": {"r²SCAN+rVV10": -0.18, "rev-vdW-DF2": -0.12, "optB88-vdW": -0.13, "spread": "0.06 eV (33%)"}, "vibrations": "calculated", "desorption": {"log10_rate_constant_per_second": {"r²SCAN+rVV10": ["at once", "at once", "at once"], "rev-vdW-DF2": ["at once", "at once", "at once"], "optB88-vdW": ["at once", "at once", "at once"]}}}, "fastest_reaction_by_r²SCAN+rVV10_at_250_C": {"equation": "H₂ → H* + H*, on the face's metal atoms", "doubts": ["Some of these results are doubtful; see the notes after them."], "sort": "scission of its H–H bond on the face's metal atoms", "lengths_at_its_top_Å": {"H–H, parting": 1.4}, "bader_charge_of_the_gas's_atoms_at_its_end_e": -1.01, "barrier_eV": {"r²SCAN+rVV10": 1.18, "rev-vdW-DF2": 1.27, "optB88-vdW": 1.26, "spread": "0.09 eV (8%)"}, "top_eV": {"r²SCAN+rVV10": 1.01, "rev-vdW-DF2": 1.16, "optB88-vdW": 1.13, "spread": "0.15 eV (15%)"}, "reaction_energy_eV": {"r²SCAN+rVV10": 0.34, "rev-vdW-DF2": 0.64, "optB88-vdW": 0.52, "spread": "0.30 eV (88%)"}, "vibrations": "calculated", "log10_prefactor_per_second_at_250_C": 12.2, "notes_on_the_results": {"doubts": ["By r²SCAN+rVV10 at 250 °C its H could return within a second, so its rate holds only if that H is carried off."]}}, "log10_rate_of_the_fastest_reaction_per_site_per_second": {"r²SCAN+rVV10": [-7.3, -5.1, -3.6], "rev-vdW-DF2": [-9.1, -6.6, -4.8], "optB88-vdW": [-8.8, -6.3, -4.6], "spread": [1.8, 1.5, 1.2]}, "other_reactions": [{"equation": "H₂ → H* + H*, with one H going to the face's N", "r²SCAN+rVV10": {"top_eV": 0.68, "reaction_energy_eV": 0.59}, "notes_on_the_results": {"doubts": ["At 250 °C its product mostly falls back."]}}]}}, "comparison": {"about": "These are calculated steps on ideal slabs, and no forecast of whether or where a film grows, even where the methods agree. A rule that we built on such steps called 22 of 50 published cases of selective deposition rightly (44%), where always saying “no selectivity” gets 25. What follows comes from the same states as the rates above. The precursor's uptake is how often an empty site gains it for at least a second. Where the bound molecule stays that long, every collision is assumed to count, less any that a calculated saddle before that state turns back. Otherwise it's the collisions times the chance of its likeliest reaction that leaves its central atom there. It has a range where a product can fall back or carry that atom off, or where the whole molecule, if it ignored its neighbours, would fill most sites but leaves within a second, as the further step that uses that state up takes a second or no time. Where r²SCAN+rVV10 has a by-product leave within that second, its calculated exit is the further step, and gives no range.", "log10_of_the_precursor's_uptake_on_TiN(100)_over_that_on_Si₃N₄": {"r²SCAN+rVV10": [6.3, 5.8, 5.6], "rev-vdW-DF2": [7.8, 7.3, 6.9], "optB88-vdW": ["0.0 to 5.3", 4.3, 4.2], "spread": [7.8, 3.0, 2.7]}, "at_250_C": "By r²SCAN+rVV10, on TiN(100) the precursor binds by 2.9 eV and stays, and is assumed to be taken up at every collision, which is an upper limit, as any barrier on its way in is left out. On TiN(100) its bound state already has a bond far longer than in the gas, and so is partly reacted. On Si₃N₄ the precursor is taken up by reacting (N–H* + Ni(dmap)₂ → N–Ni(dmap)* + Hdmap), at about 10^-2 s⁻¹. On Si₃N₄ part of that reaction's way has no calculated top, so the rate may be too high. On Si₃N₄ a reaction whose path wasn't found could be faster. Its calculated uptake is at least tenfold faster on TiN(100) by all 3 methods."}, "run_times": {"about": "Measured hours of all the calculations that this pair draws on, most of which other records share. A card is a GPU.", "programs": ["dft", "dft", "PET-MAD-S 1.6.0", "dft-python", "simple-dftd3 1.7"], "r²SCAN+rVV10": {"core_hours": 2971.67}, "rev-vdW-DF2": {"core_hours": 115.24}, "optB88-vdW": {"core_hours": 107.95}, "HSE06-D3(BJ)": {"core_hours": 201.04, "card_hours": 0.01}, "ωB97M-V": {"core_hours": 597.82, "card_hours": 0.01}, "searches, and other runs": {"core_hours": 625.91, "card_hours": 0.08}}}